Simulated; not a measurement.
{"material": "amorphous B₄₅Si₃₂N₂₃ at 2.459 g/cm³", "nominal_atomic_percent": {"B": 45.0, "N": 23.0, "Si": 32.0}, "how_its_cells_were_made": "Learned potentials (NEPs) cooled 6 melts of about 100 atoms (starting temperature 3000 to 3400 K) at 6.6 to 29 K/ps, at the stated density. Of several coolings of each, the amorphous one of lowest energy was annealed by the learned potential PET-MAD. The amorphous ones were 6 from NEP89. VASP, in r²SCAN+rVV10 without spin, then relaxed each glass's atoms at 0 K. Springs hindered gas molecules from forming while it was hot. The density is an input. So fast a quench leaves far more dangling bonds than a real film has, and the composition may really crystallise or unmix.", "caution": "Some of these results are doubtful; see the notes after them.", "cell": "Number 5 of 6. One cell's values scatter about the glass's.", "atoms_in_the_cell": {"B": 45, "N": 23, "Si": 32}, "structure": {"method": "A learned potential's quench, last relaxed in r²SCAN+rVV10 by our DFT code.", "cubic_cell_side_angstrom": 10.486, "positions_angstrom": {"B": [[6.39, 4.07, 2.99], [9.95, 6.95, 3.61], [2.71, 7.55, 9.84], [5.02, 5.08, 3.32], [6.63, 5.84, 2.93], [5.22, 7.7, 9.96], [7.64, 0.11, 4.26], [7.71, 7.74, 9.52], [8.03, 1.1, 6.49], [1.5, 2.02, 5.11], [6.65, 0.56, 5.6], [4.14, 5.52, 9.38], [3.42, 0.72, 4.17], [2.43, 3.17, 4.32], [7.87, 4.42, 3.86], [6.86, 3.33, 4.71], [1.75, 0.39, 4.61], [7.67, 4.79, 2.11], [2.66, 4.82, 4.85], [6.52, 9.85, 9.3], [7.56, 1.8, 4.88], [5.03, 1.34, 8.44], [4.41, 5.17, 4.99], [9.3, 4.24, 2.92], [0.08, 5.38, 3.23], [2.46, 1.18, 8.55], [10.18, 5.13, 0.53], [6.52, 5.63, 9.83], [5.71, 3.58, 8.96], [5.23, 3.62, 4.56], [0.49, 9.81, 4.08], [4.91, 3.15, 2.77], [0.12, 7.11, 2.05], [9.84, 3.43, 5.98], [7.73, 9.78, 5.76], [8.91, 4.25, 1.21], [0.13, 1.1, 4.25], [10.01, 8.6, 3.11], [8.45, 6.6, 6.27], [3.75, 3.6, 5.47], [10.41, 1.27, 8.98], [3.52, 5.83, 3.58], [9.34, 1.87, 5.39], [3.98, 2.42, 4.08], [9.02, 9.83, 9.55]], "N": [[7.64, 6.31, 9.21], [1.42, 8.23, 9.9], [5.27, 10.48, 8.95], [3.94, 8.34, 10.11], [6.14, 2.28, 8.5], [7.78, 0.04, 9.22], [6.47, 8.46, 9.75], [1.09, 1.61, 8.24], [9.0, 8.39, 9.53], [3.68, 1.79, 8.05], [0.26, 6.32, 8.4], [6.59, 4.2, 9.9], [1.87, 10.05, 1.46], [4.53, 0.48, 1.09], [4.48, 4.28, 8.65], [10.27, 6.56, 0.73], [2.6, 0.19, 9.54], [2.82, 6.12, 9.44], [0.56, 4.33, 10.18], [5.25, 6.26, 9.97], [1.92, 4.04, 7.7], [10.31, 0.02, 9.72], [9.29, 2.26, 9.11]], "Si": [[7.8, 1.59, 8.4], [6.98, 7.93, 5.68], [0.91, 2.78, 6.94], [9.62, 10.35, 5.72], [7.17, 3.36, 0.76], [1.33, 9.89, 10.3], [4.09, 10.09, 10.11], [3.52, 3.45, 7.45], [9.83, 2.29, 2.45], [1.45, 8.71, 2.45], [0.78, 7.75, 4.98], [8.21, 9.33, 2.6], [1.45, 5.13, 8.91], [0.68, 4.9, 5.23], [1.29, 9.65, 6.22], [4.73, 0.12, 5.59], [3.09, 0.64, 2.13], [1.95, 4.87, 2.87], [4.57, 9.25, 3.7], [7.13, 6.04, 7.53], [9.89, 3.03, 0.05], [8.22, 6.42, 4.29], [2.91, 7.65, 3.92], [5.14, 6.59, 6.35], [10.32, 6.52, 6.75], [2.98, 2.97, 2.22], [3.79, 8.56, 6.1], [5.76, 1.66, 1.63], [10.42, 7.39, 9.71], [6.53, 7.86, 3.23], [8.09, 4.38, 6.01], [7.82, 1.05, 2.46]]}}, "density": {"method": "It's an input.", "g_per_cm3": 2.46}, "pressure": {"method": "The static pressure at that density, in r²SCAN+rVV10 by our DFT code.", "known_error": "It was within 1.5 GPa of VASP's in 19 films. It depends on the quench, and isn't a prediction of a deposited film's stress.", "gpa": 1.2}, "thermal_conductivity": {"method": "Calculated by the harmonic theory of Allen and Feldman, in r²SCAN+rVV10 without spin, by our plane-wave PAW DFT code. That relaxed the cell's atoms again at its volume, to 0.003 eV/Å, and found its force constants by perturbation theory, at 500 eV and the k-point (¼, ¼, ¼). They were interpolated to 4×4×4 wavevectors. The long-ranged forces of the Born charges are left out in this cell, and the levels there are smeared by 0.05 eV. A mode's diffusivity sums its couplings to the others by the heat flux, and we gave that sum's delta function a Gaussian's standard deviation of 1.7 meV, which is four spacings of the lower half of the modes. The modes have Bose–Einstein statistics, and the structure is frozen at every temperature. Anharmonicity, the long free paths of sound waves, any electrons' heat and a film's interfaces are left out.", "known_error": "It failed its check, and can read far too low. For 17 films of silicon nitride, silicon and carbon at room temperature, it gave a median 0.7 of the measured value, and 0.4 to 1.0 for eight in ten. It told them apart no better than one constant does. Hydrogenated silicon came out at a third of the measured value, and a bulk diamond-like carbon at under a tenth. Three carbon films read 0.8 to 1.5 at room temperature, and 0.4 to 0.9 at 100 K.", "cautions": ["Some of these results are doubtful; see the notes after them."], "at_300_k_w_per_m_k": 1.01, "along_x_y_and_z_at_300_k_w_per_m_k": [1.28, 1.17, 0.576], "by_temperature_w_per_m_k": {"100 K": 0.418, "150 K": 0.636, "200 K": 0.8, "250 K": 0.919, "300 K": 1.01, "400 K": 1.12, "500 K": 1.19, "600 K": 1.24}, "notes_on_the_results": {"cautions": ["In this cell, halving or doubling the Gaussian changes the value at 100 K by 16%.", "Its response to a field was very uneven, or off by over 10% by the program's estimate, so it was run again without the field."]}}, "notes_on_the_results": {"caution": ["Some or all of this glass's cells have partly unmixed, into domains about as wide as a cell. So the values can depend on the cell's size, and needn't be a uniform glass's."]}, "run_times": ["r²SCAN+rVV10 relaxation, perturbation theory with a field and Allen–Feldman sums in our DFT code (100 atoms): 542 s on 16 vCPUs (AMD EPYC).", "r²SCAN+rVV10 relaxation, perturbation theory and Allen–Feldman sums in our DFT code (100 atoms): 453 s on 16 vCPUs (AMD EPYC)."]}